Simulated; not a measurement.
{"formula": "NaS2", "space_group": "I-42d", "property": "point defect", "of": {"defect": "F on S's site", "site": ["S", "16e", 0.0325, 0.2531, 0.2968]}, "method": {"name": "r²SCAN supercell at one k-point, searched from several starting structures in PBEsol, corrected for its size, and set against HSE06's band edges", "program": "VASP 6.6.1, with our DFT code for the band edges and the permittivity, and pydefect 0.10.1 for the correction", "known_error": "Twenty donors' levels were 0.15 eV from measured ones on average, but the seven deeper than 0.1 eV were 0.4 off and the worst 1.4, and localised holes were up to 0.8 eV too deep; formation energies were 0.5 eV off for Schottky and Frenkel pairs, nearly all in halides, and a like calculation of neutral oxygen vacancies was 0.8 eV off."}, "notes": ["The remaining notes are on the crystal's structure and ground state.", "The gap in r²SCAN is typically 20 to 30% too narrow, by our tests."], "caution": "Some of these results are doubtful; see the notes after them.", "values": {"host_band_gap_eV": 3.09, "stable_charges": [0, -1], "further_charges_may_be_stable": true, "transition_levels": [{"charges": "0/-1", "above_valence_band_eV": 1.65, "below_conduction_band_eV": 1.44, "kind": "hole localised at the defect"}], "formation_energy_with_fermi_level_at_valence_band_top_eV": {"+1": 1.17, "0": 0.88, "-1": 2.53}, "formation_energy_with_fermi_level_in_mid_gap_eV": 0.88, "growth_for_these_energies": {"favours_the_defect": "most", "chemical_potentials_from_elements_at_0_K_eV": {"F": -3.8, "S": -0.01}, "in_equilibrium_with": ["solid Na₂S₅ from the Materials Project", "solid NaF from the Materials Project"]}, "unpaired_electrons": {"0": 1, "-1": 0}, "capture_of_a_carrier": {"charge_before": 0, "captures": "electron", "zero_phonon_line_eV": 1.44, "relaxation_energy_eV": 0.47, "mean_phonon_energy_meV": 42, "huang_rhys_factor": 11.3, "classical_barrier_to_nonradiative_capture_eV": 0.5, "emission_peak_if_radiative_eV": 0.97, "emission_width_at_300_K_eV": 0.4}}, "structure": {"cell": {"a": 9.622, "c": 11.714}, "sites": [["Na", "8c", 0, 0, 0.1747], ["Na", "8d", 0.2708, 0.25, 0.125], ["S", "16e", 0.0325, 0.2531, 0.2968], ["S", "16e", 0.1171, 0.6468, 0.6483]], "relaxed_in": "r²SCAN", "starting_structure": "a measured one from the Crystallography Open Database"}, "ground_state": {"method": "r²SCAN", "program": "our DFT code", "energy_above_hull_meV_per_atom": 0, "magnetic_order": "none"}, "notes_on_the_results": {"notes": ["Charges from +1 to −1 were calculated, in a supercell of 48 atoms whose images lie 9.6 Å apart. There, at one mean-value k-point, away from Γ, VASP relaxed 14 defect structures with PBEsol, and then, with r²SCAN, the best at each charge that the defect held. A relaxation stops, often at its first step in the second functional, once it is predicted to gain under 4 meV more in the first or 8 meV in the second, and that gain is counted. One that runs out of steps may have up to 50 meV left. The size correction (after Kumagai and Oba) uses a static permittivity of 8.0 to 8.7 by axis. Of two sites it is on the one that is lowest at a charge of +1, by 0.39 eV in PBEsol. Its other charges were started only there, and on another site its levels may differ.", "Aligned by the mean electrostatic potential, HSE06's valence-band top lies 0.46 eV below r²SCAN's, and its conduction-band bottom 0.33 eV above r²SCAN's, whose gap is 2.31 eV with the supercell's settings. Unless it is said below, a deep level stays put while those edges move, so its depth changes by that edge's shift.", "At the level (0/−1) the hole is localised on a bonded pair of S that were 2.06 Å apart. Its energy is taken from the orbital that it empties, in the distorted cell with that orbital filled, since r²SCAN would spread it out, and moves with the valence-band top from r²SCAN to HSE06. It isn't known whether the defect can turn positive, since no starting structure put a second hole into the first one's distortion.", "At a charge of −1, it has 4 Na at 2.23 to 2.31 Å, where S had 1 S at 2.08 Å (of which 1 S is now 3.42 Å away), and lies 0.9 Å off the site, and 2 Na atoms have moved 0.8 to 1.0 Å towards the defect's site. At a charge of 0 the defect has the localised hole. It is shared by two S that were already bonded, and hold 40% and 34% of its orbital. Their bond shortens from 2.06 to 1.98 Å. The first S's bond to Na, of 2.89 Å, lengthens by 0.20 Å. Farther out, one Na at 3.48 Å moves most, by 0.25 Å.", "At a charge of +1 it or the atoms near it can rearrange, but the best such structure that was found misses being stable by 0.28 eV where it comes nearest: it has 1 S at 1.96 Å and 2 Na at 2.26 to 2.30 Å, where S had 1 S at 2.08 Å, and lies 0.8 Å off the site.", "At a charge of 0 the defect can capture an electron from the conduction-band bottom, which frees 1.44 eV. The atoms then move, by 2.9 amu^½ Å in mass-weighted distance, and give 0.47 eV to phonons, so the emission peaks at 0.97 eV. Of that relaxation, 0.18 eV is the correction for the cell's size, mostly for the ions' polarisation beyond it. The motion and its forces are only those within the cell. By the forces that set off that motion, the phonons' mean energy is 42 meV, and so the Huang–Rhys factor is 11. That makes the band 0.33 eV wide at half its height in the cold, and 0.40 eV at 300 K. The two states' parabolas cross 0.50 eV up, which is the classical barrier to capture without light. Any error in HSE06's gap passes into these energies. Stiff modes rule the phonons' mean energy, so the Huang–Rhys factor is a lower bound. The electron is taken from its band's edge, though by this method it first traps itself in this crystal, by 0.69 eV, which would lower the zero-phonon line by as much. In our tests in GaN, this method's emission peaks were 0.15 to 0.9 eV too low.", "By this method a hole also traps itself in the perfect crystal, by 0.40 eV, so no more than the rest of its depth binds it to the defect.", "F₂ is taken as no richer than at 1000 K and 1 bar, and all else is at 0 K. With the Fermi level less than 0.56 eV below the conduction-band bottom its energy is below zero, so it would form until it had pushed the Fermi level back.", "Only the nearest neighbours are listed, so longer bonds may be left out. HSE06 often makes so wide a gap too narrow, by a few tenths of an eV or, in the widest, by over 2 eV, so levels may lie further from one edge or both than is given, and one just inside the true gap may be missed. The edges' error also passes into the formation energies of charged states, and of those with a shallow or localised carrier."]}, "run_times": {"this_property": ["Our DFT code, r²SCAN single point (24 atoms, 16 k-points): 11 s on 4 vCPUs (Intel Xeon).", "Our DFT code, HSE06 single point with band energies (24 atoms, 16 k-points, bands at 5 k-points): 3.3 min on 16 vCPUs (Intel Xeon).", "Our DFT code, r²SCAN single point with band energies (24 atoms, 45 k-points, bands at 4 k-points): 13 s on 4 vCPUs (Intel Xeon).", "Our DFT code, r²SCAN DFPT Γ-point phonons, permittivity and Born charges with their ground state (24 atoms, 3×3×3 k-mesh, further k-points of its own for the field's response): 56 s on 16 vCPUs (Intel Xeon).", "pydefect, finite-size charge corrections, 26 runs: 2 to 3 s each on 4 vCPUs (Intel Xeon), summing to 53 s.", "Its runs, timed or not, include those on the perfect crystal, and any on an element, but not those behind its hull of competing phases."]}}